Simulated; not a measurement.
{"formula": "CoAsTe", "space_group": "Pmn2_1", "property": "orbital make-up of the electronic states", "method": {"name": "r²SCAN, with Löwdin's projections of the states", "program": "our DFT code", "known_error": "In our tests on 61 crystals, our DFT code and VASP agreed within 0.05 eV on a centre and 1 point on a share nine times in ten, but another choice of orbitals often changes a share by 10 to 60% of itself, and typically moves a centre by 0.1 eV, or by 0.3 for an early metal's d and 0.7 for a metal's p."}, "notes": ["Our DFT code projects the states on free atoms' orbitals, made orthogonal by Löwdin's method, and our own script averages over energy, so counts and shares are approximate.", "A shell's centre is the mean energy of the middle 80% of its filled states, over all its element's atoms, and its marks are the means around their 10% and 90% points. Its count includes its share of the bonds, so a formally empty shell has one too.", "Energies are from the Fermi level, and states are counted down to −12 eV, or −17 for As 4s, As 4p, Te 5s and Te 5p. A shell may have gaps between its marks, so its centre is a mean and needn't be a level. Weight in a distant band can pull a mark far out, and the centre too.", "Densities of states are of both spins, and are converged to about 5%, except beside narrow peaks and in dips. Those at the Fermi level are averaged over about 0.1 eV, so beside a steep edge they take in its tail.", "The rest of the states lies in shells that aren't named, such as most elements' outer s, or in no orbital, as between the atoms. Most metals' empty p shells aren't projected on, so their neighbours' counts and shares take in part of that weight.", "These states are calculated without spin–orbit coupling, which would split Te 5p."], "caution": "The crystal's structure or ground state is in some doubt; see the notes after the results.", "values": {"filled_shells": {"Co 3d": {"electrons_per_atom": 7.9, "centre_eV": -2.2, "lower_mark_eV": -4.0, "upper_mark_eV": -1.3}, "As 4s": {"electrons_per_atom": 1.8, "centre_eV": -11.29, "lower_mark_eV": -13.5, "upper_mark_eV": -7.0}, "As 4p": {"electrons_per_atom": 3.5, "centre_eV": -3.73, "lower_mark_eV": -7.4, "upper_mark_eV": -1.4}, "Te 5s": {"electrons_per_atom": 1.8, "centre_eV": -12.34, "lower_mark_eV": -14.1, "upper_mark_eV": -7.8}, "Te 5p": {"electrons_per_atom": 4.1, "centre_eV": -4.28, "lower_mark_eV": -7.7, "upper_mark_eV": -1.5}}, "states_at_the_fermi_level_per_eV_per_atom": 0.16, "mean_states_per_eV_per_atom_in_ranges_from_the_fermi_level": {"−1.5 to 0 eV": 0.47, "−0.3 to 0 eV": 0.11, "0 to 0.3 eV": 0.35, "0 to 1.5 eV": 0.5}, "shares_at_the_fermi_level_percent": {"Co 3d": 52, "Te 5p": 20, "As 4p": 17, "As 4s": 4, "Te 5s": 4, "the rest": 3}, "states_at_the_fermi_level_per_eV_per_atom_of_its_element": {"Co 3d": 0.25, "As 4s": 0.021, "As 4p": 0.079, "Te 5s": 0.019, "Te 5p": 0.095}}, "structure": {"cell": {"a": 3.726, "b": 4.959, "c": 5.983}, "sites": [["Co", "2a", 0, 0.232, 0], ["As", "2a", 0, 0.0276, 0.36], ["Te", "2a", 0, 0.4602, 0.6264]], "relaxed_in": "r²SCAN", "starting_structure": "a calculated one from the Alexandria database"}, "ground_state": {"method": "r²SCAN", "program": "our DFT code", "energy_above_hull_meV_per_atom": 15, "magnetic_order": "none"}, "notes_on_the_results": {"notes": ["Within 1.5 eV of the Fermi level the density of states, per eV and atom and averaged over about 0.1 eV, is highest (1.78) at the lower end of that range. Within 1.5 eV of the Fermi level it is lowest (0.096) at −0.25 eV.", "The remaining notes are on the crystal's structure and ground state.", "Another structure of this formula, one built by analogy with a form of CoAsSe, in space group Pbca, lies 15 meV per atom below the crystal."]}, "run_times": {"this_property": ["Our DFT code, r²SCAN single point with density of states (6 atoms, 420 k-points, 2,574-point k-mesh for the density of states): 56 s on 16 vCPUs (Intel Xeon)."]}}